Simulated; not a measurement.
{"formula": "Ge2Te3", "space_group": "P-31m", "property": "band gap", "method": {"name": "HSE06, without phonons or spin–orbit coupling, but for the values that name the coupling", "program": "dft", "known_error": "In our tests HSE06 closed several narrow gaps, of up to 0.3 eV, and an optical one of 0.75 eV. A zero can also be false where the real crystal has a lower symmetry."}, "notes": ["The calculation keeps the crystal's symmetry, so it could miss a gap that needs orbitals or charges to order, or atoms to pair."], "structure": {"cell": {"a": 6.933, "c": 7.082}, "sites": [["Ge", "2c", "1/3", "2/3", 0], ["Ge", "2e", 0, 0, 0.1705], ["Te", "6k", 0.3581, 0, 0.2683]], "relaxed_in": "r²SCAN+rVV10", "starting_structure": "a calculated one from the Alexandria database"}, "values": {"band_gap_eV": 0.0, "band_gap_with_spin_orbit_eV": 0.0}, "ground_state": {"method": "r²SCAN+rVV10", "program": "dft", "energy_above_hull_meV_per_atom": 19, "band_gap_eV": 0.0, "band_gap_with_spin_orbit_eV": 0.0, "magnetic_order": "none"}, "notes_on_the_results": {"notes": ["When HSE06 is made self-consistent with spin–orbit coupling, there is still no gap."]}, "run_times": {"this_property": ["HSE06 single point with band energies (10 atoms, 4×4×4 k-mesh, bands at 6 k-points): 1.7 min on 16 vCPUs (AMD EPYC).", "r²SCAN+SOC single point with band energies (10 atoms, 5×5×5 k-mesh, with a search for the band edges): 5.0 min on 16 vCPUs (AMD EPYC).", "HSE06+SOC single point with band energies (10 atoms, 4×4×4 k-mesh, bands at 2 k-points): 3.4 min on 32 vCPUs (AMD EPYC).", "r²SCAN single point, 2 runs (10 atoms): 7 s (4×4×4 k-mesh) and 19 s (7×7×7 k-mesh) on 4 vCPUs (AMD EPYC).", "r²SCAN single point with band energies (10 atoms, 192 k-points, bands at 116 k-points): 12 s on 16 vCPUs (AMD EPYC).", "Together these used 3.7 vCPU-hours."]}}